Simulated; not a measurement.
{"formula": "HgMn4Cl8", "space_group": "C2/m", "property": "electric field gradients and quadrupole couplings", "method": {"name": "r²SCAN+U (U = 1.7 eV on Mn)", "program": "dft", "known_error": "These runs use the DFT code's usual PAW data, as the ground state did."}, "notes": ["The gradients are for atoms at rest. Vzz is the tensor's principal value of largest size. A coupling is the size of eQVzz/h, for the isotope's tabulated quadrupole moment Q (Stone, IAEA, INDC(NDS)-0833, 2021). A site's number counts its element's sites in the structure's order.", "Spin–orbit coupling is left out, which can move the gradients at and beside Hg. In our tests it moved some heavy elements' by next to nothing, and Bi's in Bi₂Se₃ by over half.", "We haven't compared a gradient at Hg with measurement, so the known error doesn't cover it.", "The gradients are those of the magnetic state, whose order, uneven filling of the orbitals or slight distortion can give a site a gradient or an asymmetry that the structure's symmetry forbids. Where it makes a site's atoms differ, the largest is given. An NQR line leaves out the hyperfine field of that order, which would split it.", "The remaining notes are on the crystal's structure and ground state.", "In our tests on five chlorides and bromides, the gap in r²SCAN with a U was up to 1.5 eV too narrow.", "r²SCAN+U can choose the wrong magnetic order, or give one to a crystal that really has none."], "values": {"sites": {"Hg": {"Vzz_1e21_V_per_m2": -3.17, "asymmetry": 0.02, "Vzz_axis": "along b (towards a neighbouring Hg)", "isotope": "201Hg", "quadrupole_coupling_size_MHz": 29.6, "highest_NQR_line_MHz": 14.8}, "Mn1": {"Vzz_1e21_V_per_m2": 0.93, "asymmetry": 0.76, "isotope": "55Mn", "quadrupole_coupling_size_MHz": 7.44, "highest_NQR_line_MHz": 2.05}, "Mn2": {"Vzz_1e21_V_per_m2": 1.04, "asymmetry": 0.77, "isotope": "55Mn", "quadrupole_coupling_size_MHz": 8.34, "highest_NQR_line_MHz": 2.29}, "Cl1": {"Vzz_1e21_V_per_m2": -9.06, "asymmetry": 0.48, "isotope": "35Cl", "quadrupole_coupling_size_MHz": 17.9, "highest_NQR_line_MHz": 9.29}, "Cl2": {"Vzz_1e21_V_per_m2": -2.85, "asymmetry": 0.02, "isotope": "35Cl", "quadrupole_coupling_size_MHz": 5.63, "highest_NQR_line_MHz": 2.82}, "Cl3": {"Vzz_1e21_V_per_m2": -2.85, "asymmetry": 0.01, "isotope": "35Cl", "quadrupole_coupling_size_MHz": 5.62, "highest_NQR_line_MHz": 2.81}, "Cl4": {"Vzz_1e21_V_per_m2": -9.4, "asymmetry": 0.48, "isotope": "35Cl", "quadrupole_coupling_size_MHz": 18.6, "highest_NQR_line_MHz": 9.64}}}, "structure": {"cell": {"a": 18.101, "b": 3.729, "c": 12.492, "beta": 131.19}, "sites": [["Hg", "2a", 0, 0, 0], ["Mn", "4i", 0.1473, 0, 0.4702], ["Mn", "4i", 0.3364, 0, 0.1744], ["Cl", "4i", 0.0398, 0, 0.7338], ["Cl", "4i", 0.2896, 0, 0.929], ["Cl", "4i", 0.3363, 0, 0.6518], ["Cl", "4i", 0.3631, 0, 0.4029]], "relaxed_in": "r²SCAN+U (U = 1.7 eV on Mn)", "starting_structure": "a calculated one from the Alexandria database"}, "ground_state": {"method": "r²SCAN+U", "program": "dft", "energy_above_hull_meV_per_atom": 27, "magnetic_order": "ferrimagnetic"}, "notes_on_the_results": {"notes": ["The remaining notes are on the crystal's structure and ground state.", "Its opposed Mn moments are equal, as in an antiferromagnet, and it counts as ferrimagnetic only because no symmetry relates their sites."]}, "run_times": {"this_property": ["r²SCAN+U single point with electric field gradients (13 atoms, 160 k-points, spin-polarised): 2.2 min on 4 vCPUs (Intel Xeon)."]}}